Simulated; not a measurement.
{"formula": "BaSr2Pt", "space_group": "Cmcm", "property": "optical response and colour of a metal", "method": {"name": "r²SCAN+rVV10", "program": "dft", "known_error": "In our tests on 21 metals, its reflectance near 633 nm missed the measured one by 4 percentage points in the median, but by 19 to 28 in copper, TiN and AuAl₂, and in an earlier test by 38 in VN."}, "notes": ["The spectrum is that of independent particles, without local fields or spin–orbit coupling. The free electrons' damping isn't calculated, but taken as 0.1 eV. The transitions between bands are smeared by 0.1 eV, and their lifetimes, which would smooth peaks and dips, are left out.", "A reflectance is a flat surface's at normal incidence, and the colour is that of its mirror reflection in daylight. They and ε are means over polarisations. The film is free-standing and has that mean ε, and the sunlight is AM1.5G. The sphere is far smaller than the wavelength, and a value for a range is a mean over photon energy.", "Local fields would change ε most for light polarised perpendicular to its layers.", "The lowest plasmon is taken as the first energy at which ε₁ rises through zero with an ε₂ under 2, or under 5 if that zero is sharp. The strongest peak of energy loss can lie far higher."], "caution": "The crystal's structure or ground state is in some doubt; see the notes after the results.", "values": {"unscreened_plasma_energy_of_free_electrons_eV": 2.01, "least_unscreened_plasma_energy_over_polarisations_eV": 1.93, "polarisation_of_plasmon_and_onset": "along b", "lowest_plasmon_eV": 7.72, "interband_onset_eV": null, "reflectance_percent": {"450 nm": 37, "550 nm": 54, "633 nm": 55, "650 nm": 55}, "permittivity_at_633_nm": {"ε1": -5.3, "ε2": 10}, "interband_ε2": {"0.5 eV": 43, "0.75 eV": 38, "1 eV": 28, "1.25 eV": 20, "1.5 eV": 16, "2 eV": 9.8, "3 eV": 4.9, "5 eV": 3.0}, "plasmonic_quality_−ε1/ε2_at_633_nm": 0.51, "colour_CIELAB": {"L*": 78, "a*": -3, "b*": 17, "C*": 17}, "sunlight_absorbed_by_an_opaque_piece_percent": 45, "daylight_through_a_10_nm_film_percent": 49, "width_of_hyperbolic_range_eV": 0.0, "absorption_of_a_small_sphere_in_water_um2_per_um3": {"400 to 700 nm": 38, "700 to 1350 nm": 8.1}, "mean_interband_ε2_from_800_to_2500_nm": 28}, "structure": {"cell": {"a": 4.315, "b": 14.434, "c": 10.138}, "sites": [["Ba", "4c", 0, 0.0844, 0.25], ["Sr", "8f", 0, 0.3452, 0.0721], ["Pt", "4c", 0, 0.7404, 0.25]], "relaxed_in": "r²SCAN+rVV10", "starting_structure": "a calculated one from the Alexandria database"}, "ground_state": {"method": "r²SCAN+rVV10", "program": "dft", "energy_above_hull_meV_per_atom": 35, "magnetic_order": "none"}, "notes_on_the_results": {"notes": ["The free electrons' plasma energy is 2.01 eV (2.0 along a, 2.1 along b and 1.9 along c). The plasmon is given for light polarised along b, where the crystal conducts best. That polarisation's ε₁ first rises through zero at 2.84 eV, but with an ε₂ of 4.2 that is too damped to count as a plasmon. With such a loss a zero counts only if its width is under a fifth of its energy, and this one's width is 1.81 eV. The lowest zero that is sharp, or has little loss, is the plasmon at 7.72 eV. By axis, the lowest plasmons are: 7.71 eV (a zero at 0.35 eV is too damped) along a, 7.72 eV (a zero at 2.84 eV is too damped) along b and 6.75 eV (a zero at 3.31 eV is too damped) along c.", "Up to 8 eV, the mean ε₂ of the transitions between bands has a local peak of 5.7 at 3.6 eV. For light polarised along b, the ε₂ of the transitions between bands is already over 1 at 0.3 eV, the lowest energy that is looked at, so no onset is given. A clear window, in which it stays under 1 just above the plasmon, is looked for only where the plasmon lies under 5 eV.", "At 633 nm, by axis, ε is −3.3 + 9.5i along a, −3.6 + 8.2i along b and −8.8 + 13i along c. Depending on the polarisation, it reflects 50% along a, 51% along b and 64% along c, a contrast of 13 points by the unrounded values.", "Between 0.5 and 5 eV, a small sphere of it in water absorbs with its most prominent peak at 4.84 eV, where its cross-section for each volume is 106 μm² per μm³ and ε is −1.4 + 3.2i for the polarisation that absorbs most. The sphere's plasmon needs ε₁ near −3.5 and a small ε₂.", "From 2.61 eV to 3.30 eV, ε₁ is negative for one polarisation and positive for another, and that is the widest of several such stretches. But to count as hyperbolic it has to be larger in size than ε₂ in both, and no such range is 0.05 eV wide. Within that stretch it comes nearest at 2.96 eV, where ε is 2.0 + 6.0i along a, 0.25 + 4.5i along b and −1.8 + 3.7i along c.", "The remaining notes are on the crystal's structure and ground state.", "Another structure of this formula, one from Alexandria in space group Cc, lies 14 meV per atom below the crystal."]}, "run_times": {"this_property": ["r²SCAN+rVV10 single point with independent-particle optics (8 atoms, 240 k-points, 120-point k-mesh for the optics, 172 bands, k·p interpolation between the k-points): 3.9 min on 4 vCPUs (Intel Xeon)."]}}